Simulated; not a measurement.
{"formula": "AmNbO4", "space_group": "P2/c", "property": "magnetic ordering temperature, exchange couplings and magnons", "method": {"name": "r²SCAN fit to collinear orders' energies, with a classical Monte Carlo", "program": "The DFT code and UppASD 6.0.2", "known_error": "Our tests had too few crystals with such spins to give its error."}, "notes": ["The couplings are from the energies of collinear orders, with the relaxed crystal held. 21 runs were made, in cells of up to 24 atoms. The k-meshes have 60 to 126 points.", "The Curie–Weiss temperature is much rougher than an ordering temperature, and can have the wrong sign where couplings compete.", "With the same couplings, quantum spins S would have mean-field and Curie–Weiss temperatures (S + 1)/S times as large as these classical ones.", "The remaining notes are on the crystal's structure and ground state.", "Nearly all the compounds of Am from which the hull is built are copies of like elements' compounds, so a missing competing phase is likelier than usual.", "A partly filled 5f shell has several states in r²SCAN, and a calculation can end in one that is up to 0.1 eV per atom above the lowest, with another gap and another ranking of the magnetic orders. In our tests against measurement, r²SCAN bound trivalent americium too weakly, by about 0.8 eV for each Am atom, and tetravalent by 0.4. So it can make americium divalent where it really isn't.", "The ground state's moments on americium are the spins alone, without the orbital moments that spin–orbit coupling brings. In trivalent americium, the usual kind, the orbital moment cancels the spin, so americium may really have no moment.", "r²SCAN puts the filled 5f levels of americium too high and the empty ones too low, so the real gap may be much wider than r²SCAN's, as it was by 1.5 to 2 eV in our tests of three dioxides.", "The ground state's two gaps alone don't show whether spin–orbit coupling has inverted the bands.", "With spin–orbit coupling a gap in r²SCAN is usually too narrow, unless the bands are inverted, so it needn't be nearer the real one than the gap without.", "r²SCAN can choose the wrong magnetic order, or give one to a crystal that really has none."], "caution": "The crystal's structure or ground state is in some doubt; see the notes after the results.", "structure": {"cell": {"a": 5.225, "b": 5.543, "c": 5.412, "beta": 95.73}, "sites": [["Am", "2e", 0, 0.2412, 0.25], ["Nb", "2f", 0.5, 0.6983, 0.25], ["O", "4g", 0.2609, 0.0841, 0.6019], ["O", "4g", 0.2698, 0.4419, 0.981]], "relaxed_in": "r²SCAN", "starting_structure": "a guess, made by putting other elements into another crystal's structure, with its cell estimated from like compounds, by learned potentials and a fit to DFT's volumes"}, "values": {"neel_temperature_K": null}, "ground_state": {"method": "r²SCAN", "program": "dft", "energy_above_hull_meV_per_atom": 6, "magnetic_order": "antiferromagnetic"}, "notes_on_the_results": {"notes": ["Because of the f moments of Am, none of the figures below is given as a value.", "They are fitted to E = −Σ J e·e over pairs of unit vectors, so a positive J favours parallel spins. There are 9 couplings, out to 7.6 Å, which take in those of longer bonds. The fit has no separate term for 2 bonds within that reach, the shortest at 6.68 Å, so their couplings are either missing or taken in by others. The fit misses the energies by 0.01 meV per spin, where those energies span 10 meV per spin. The spins are Am 6.0 μB, by the orders' net moments. Spin–orbit coupling is left out, and the functional describes the f moments of Am badly, so what follows may be far from the truth.", "The chief couplings in meV, each with the first atom's number of such neighbours and how their spins lie: Am–Am −2.46 (2 at 3.80 Å, opposed), −2.46 (2 at 3.94 Å, opposed), +0.05 (2 at 5.23 Å, parallel), +0.10 (2 at 5.41 Å, parallel), −0.17 (2 at 5.54 Å, parallel), +0.18 (2 at 6.24 Å, opposed), −0.03 (2 at 6.33 Å, opposed), +0.11 (2 at 7.14 Å, parallel), +0.04 (4 at 7.62 Å, parallel).", "All of one atom's couplings add up to: Am +9.87 meV. In such a sum each counts as positive where it favours this order. In the model, parallel spins lie 9.5 meV per spin above this order, with the structure held.", "In the model this order is stable against every small turn, so no spiral, canting or other order lies lower.", "In a classical Monte Carlo (UppASD) it orders at 21 K, against 38 K in mean field. The Curie–Weiss temperature is −36 K for these classical spins.", "Magnons, by UppASD's linear spin-wave theory without anisotropy: their band is 3.5 meV wide, and long waves travel at 1.4 km/s in the fastest direction and 0.35 in the slowest.", "The remaining notes are on the crystal's structure and ground state.", "The crystal lies 6 meV per atom above another structure of this formula, one built by analogy with a form of NdNbO₄, in space group C2/c."]}, "run_times": {"this_property": ["r²SCAN single point, 2 runs (12 atoms, 126 k-points, spin-polarised): 88 s to 2.4 min each on 4 vCPUs (Intel Xeon).", "r²SCAN single point, 19 runs (24 atoms, spin-polarised): from 14 s (64 k-points) to 78 s (60 k-points) on 16 vCPUs, summing to 14 min.", "UppASD, classical Heisenberg Monte Carlo temperature scan with the model's ground state and spin waves (2 spins and 20 couplings per cell, supercells of some thousands of spins): 16 s on 16 vCPUs (Intel Xeon).", "Together these used 4.0 vCPU-hours."]}}